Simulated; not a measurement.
{"material": "amorphous P₀.₆Hf₀.₄O₁.₉₇N₀.₂₂ on 4H-SiC", "family": "amorphous insulators on GaN and silicon carbide", "design": {"channel": "4H-SiC", "host": "P", "guest": "Hf", "share": 0.4, "nitrogen": 0.1}, "what": "one periodic stack of amorphous P₀.₆Hf₀.₄O₁.₉₇N₀.₂₂ and 4H-SiC(0001), with two interfaces", "formula": "Hf12C120H24N8O69P18Si120", "method": "Quenched from the melt with the learned potential PET-MAD, and partly relaxed in r²SCAN with the channel's inner planes held. The barriers use this stack's line-up, HSE06 edges for the channel, and dielectric-dependent PBE0 edges for the vibrating glass. The channel is two mirrored halves, whose backs are capped with hydrogen and face each other across a gap.", "check_against_measurements": {"summary": "Barriers for holes were compared with 18 photoemission values from three groups, mostly of simple oxides on GaN. A change of insulator within one group's values was 0.63 eV off, against 1.03 eV for predicting no change, but among the metal oxides alone it was hardly better than predicting no change. Barriers for electrons failed the same check (1.6 eV off, no better than no change), and oxynitrides, the interface's own dipole and the other properties are unchecked.", "properties": {"barrier for holes": {"bar": "missed, with an error in a change of 0.63 eV, where 0.5 was allowed and predicting no change gives 1.03", "least_change_taken_as_resolved": "0.65 eV"}}, "failed": {"barrier for electrons": "an error in a change of 1.63 eV, against a bar of 0.50 and 1.60 for predicting no change"}}, "known_limit": "Against 12 measured cases on GaN and SiC, ten of this method's conduction edges were within about 0.8 eV, as often high as low. MgO's was about 3 eV too low, and that of an oxide of Al and Ti 1.5 eV too high. So a change in the barrier for electrons between insulators was no better than predicting none.", "caveats": ["By our own rule, a cell is partly crystallised if its cations' strongest Bragg peak is over half a perfect crystal's. Glassy ones have 0.15 to 0.4 of it, and some lie between.", "The hybrid's gaps of these glasses can miss those of real films by about 2 eV either way. Silica's is 9.9 eV against a measured 8.9 (Afanas'ev and Stesmans, 2000), and MgO's barriers on GaN are 2.3 eV for holes and 0.1 for electrons, against a measured 1.2 and 2.8 (Supardan and colleagues, 2019)."], "quench_ps": 13.8, "partly_crystallised": false, "strongest_bragg_peak_of_the_cations": 0.19, "barriers_ev": {"electrons": 3.171, "holes": 1.341}, "r2scan_gap_at_one_k_point_ev": 0.073, "largest_force_left_ev_angstrom": 0.411, "structure_from_learned_potential": {"lattice_angstrom": [[9.228, 5.328, 0.0], [-9.228, 5.328, 0.0], [0.0, 0.0, 44.772]], "sites_fractional": [["Si", 0.9896, 0.5016, 0.6125], ["Si", 0.1644, 0.8362, 0.6108], ["Si", 0.9996, 0.9984, 0.6114], ["Si", 0.1447, 0.3261, 0.6166], ["Si", 0.3323, 0.6702, 0.616], ["Si", 0.3234, 0.1574, 0.6127], ["Si", 0.4936, 0.495, 0.6129], ["Si", 0.6631, 0.8234, 0.613], ["Si", 0.5011, 0.0037, 0.6128], ["Si", 0.6694, 0.3324, 0.6113], ["Si", 0.8269, 0.6653, 0.6096], ["Si", 0.8211, 0.1572, 0.6096], ["C", 0.1636, 0.6662, 0.6], ["C", 0.3315, 0.9982, 0.5968], ["C", 0.1625, 0.17, 0.5986], ["C", 0.3225, 0.4963, 0.6016], ["C", 0.4979, 0.8322, 0.5993], ["C", 0.4949, 0.3265, 0.5997], ["C", 0.6581, 0.6589, 0.5959], ["C", 0.8318, 0.9931, 0.5976], ["C", 0.6618, 0.1665, 0.5956], ["C", 0.8292, 0.5001, 0.596], ["C", 0.9976, 0.8327, 0.5967], ["C", 0.9898, 0.333, 0.5985], ["Si", 0.1667, 0.6667, 0.5568], ["Si", 0.3336, 0.0004, 0.5556], ["Si", 0.1664, 0.1683, 0.5564], ["Si", 0.3308, 0.4995, 0.5578], ["Si", 0.4993, 0.8326, 0.557], ["Si", 0.4989, 0.3316, 0.5566], ["Si", 0.6648, 0.6653, 0.5554], ["Si", 0.8332, 0.998, 0.5559], ["Si", 0.6655, 0.1667, 0.5551], ["Si", 0.8326, 0.4995, 0.5551], ["Si", 0.9996, 0.8337, 0.5554], ["Si", 0.9988, 0.3337, 0.5564], ["C", 0.1667, 0.5, 0.5419], ["C", 0.3333, 0.8333, 0.5419], ["C", 0.1667, 1.0, 0.5419], ["C", 0.3333, 0.3333, 0.5419], ["C", 0.5, 0.6667, 0.5419], ["C", 0.5, 0.1667, 0.5419], ["C", 0.6667, 0.5, 0.5419], ["C", 0.8333, 0.8333, 0.5419], ["C", 0.6667, 1.0, 0.5419], ["C", 0.8333, 0.3333, 0.5419], ["C", 0.0, 0.6667, 0.5419], ["C", 0.0, 0.1667, 0.5419], ["Si", 0.1667, 0.5, 0.4996], ["Si", 0.3333, 0.8333, 0.4996], ["Si", 0.1667, 1.0, 0.4996], ["Si", 0.3333, 0.3333, 0.4996], ["Si", 0.5, 0.6667, 0.4996], ["Si", 0.5, 0.1667, 0.4996], ["Si", 0.6667, 0.5, 0.4996], ["Si", 0.8333, 0.8333, 0.4996], ["Si", 0.6667, 1.0, 0.4996], ["Si", 0.8333, 0.3333, 0.4996], ["Si", 0.0, 0.6667, 0.4996], ["Si", 0.0, 0.1667, 0.4996], ["C", 0.1667, 0.6667, 0.4855], ["C", 0.3333, 0.0, 0.4855], ["C", 0.1667, 0.1667, 0.4855], ["C", 0.3333, 0.5, 0.4855], ["C", 0.5, 0.8333, 0.4855], ["C", 0.5, 0.3333, 0.4855], ["C", 0.6667, 0.6667, 0.4855], ["C", 0.8333, 0.0, 0.4855], ["C", 0.6667, 0.1667, 0.4855], ["C", 0.8333, 0.5, 0.4855], ["C", 0.0, 0.8333, 0.4855], ["C", 0.0, 0.3333, 0.4855], ["Si", 0.1667, 0.6667, 0.4434], ["Si", 0.3333, 0.0, 0.4434], ["Si", 0.1667, 0.1667, 0.4434], ["Si", 0.3333, 0.5, 0.4434], ["Si", 0.5, 0.8333, 0.4434], ["Si", 0.5, 0.3333, 0.4434], ["Si", 0.6667, 0.6667, 0.4434], ["Si", 0.8333, 0.0, 0.4434], ["Si", 0.6667, 0.1667, 0.4434], ["Si", 0.8333, 0.5, 0.4434], ["Si", 0.0, 0.8333, 0.4434], ["Si", 0.0, 0.3333, 0.4434], ["C", 1.0, 0.5, 0.4294], ["C", 0.1667, 0.8333, 0.4294], ["C", 0.0, 0.0, 0.4294], ["C", 0.1667, 0.3333, 0.4294], ["C", 0.3333, 0.6667, 0.4294], ["C", 0.3333, 0.1667, 0.4294], ["C", 0.5, 0.5, 0.4294], ["C", 0.6667, 0.8333, 0.4294], ["C", 0.5, 1.0, 0.4294], ["C", 0.6667, 0.3333, 0.4294], ["C", 0.8333, 0.6667, 0.4294], ["C", 0.8333, 0.1667, 0.4294], ["Si", 1.0, 0.5, 0.3871], ["Si", 0.1667, 0.8333, 0.3871], ["Si", 0.0, 0.0, 0.3871], ["Si", 0.1667, 0.3333, 0.3871], ["Si", 0.3333, 0.6667, 0.3871], ["Si", 0.3333, 0.1667, 0.3871], ["Si", 0.5, 0.5, 0.3871], ["Si", 0.6667, 0.8333, 0.3871], ["Si", 0.5, 1.0, 0.3871], ["Si", 0.6667, 0.3333, 0.3871], ["Si", 0.8333, 0.6667, 0.3871], ["Si", 0.8333, 0.1667, 0.3871], ["C", 0.1667, 0.6667, 0.373], ["C", 0.3333, 0.0, 0.373], ["C", 0.1667, 0.1667, 0.373], ["C", 0.3333, 0.5, 0.373], ["C", 0.5, 0.8333, 0.373], ["C", 0.5, 0.3333, 0.373], ["C", 0.6667, 0.6667, 0.373], ["C", 0.8333, 0.0, 0.373], ["C", 0.6667, 0.1667, 0.373], ["C", 0.8333, 0.5, 0.373], ["C", 0.0, 0.8333, 0.373], ["C", 0.0, 0.3333, 0.373], ["H", 0.1667, 0.6667, 0.3491], ["H", 0.3333, 0.0, 0.3491], ["H", 0.1667, 0.1667, 0.3491], ["H", 0.3333, 0.5, 0.3491], ["H", 0.5, 0.8333, 0.3491], ["H", 0.5, 0.3333, 0.3491], ["H", 0.6667, 0.6667, 0.3491], ["H", 0.8333, 0.0, 0.3491], ["H", 0.6667, 0.1667, 0.3491], ["H", 0.8333, 0.5, 0.3491], ["H", 0.0, 0.8333, 0.3491], ["H", 0.0, 0.3333, 0.3491], ["Si", 0.0088, 0.5009, 0.0004], ["Si", 0.1636, 0.8366, 0.0006], ["Si", 0.9966, 0.9954, 0.0012], ["Si", 0.1711, 0.3377, 0.0007], ["Si", 0.3372, 0.6709, 0.0006], ["Si", 0.3355, 0.1731, 0.9991], ["Si", 0.5023, 0.5002, 0.0007], ["Si", 0.6709, 0.842, 0.9974], ["Si", 0.5033, 0.017, 0.9983], ["Si", 0.6741, 0.3402, 0.002], ["Si", 0.838, 0.6661, 0.9978], ["Si", 0.8389, 0.1692, 0.0002], ["C", 0.1705, 0.6716, 0.0136], ["C", 0.3322, 0.0043, 0.0129], ["C", 0.1666, 0.1678, 0.0127], ["C", 0.3374, 0.5042, 0.0148], ["C", 0.502, 0.842, 0.0114], ["C", 0.5017, 0.3348, 0.015], ["C", 0.6697, 0.6695, 0.0115], ["C", 0.8352, 0.0013, 0.0148], ["C", 0.6717, 0.1708, 0.0144], ["C", 0.8436, 0.5056, 0.0143], ["C", 0.9986, 0.8323, 0.0152], ["C", 0.0054, 0.3361, 0.0147], ["Si", 0.1669, 0.6675, 0.0563], ["Si", 0.3334, 0.0011, 0.0559], ["Si", 0.1666, 0.1669, 0.056], ["Si", 0.3342, 0.5008, 0.0567], ["Si", 0.5006, 0.8355, 0.0552], ["Si", 0.4999, 0.3333, 0.0566], ["Si", 0.6677, 0.6675, 0.0552], ["Si", 0.8334, 0.9997, 0.0563], ["Si", 0.6673, 0.1667, 0.0562], ["Si", 0.8358, 0.5016, 0.0563], ["Si", 0.999, 0.8325, 0.0567], ["Si", 0.0007, 0.3337, 0.0566], ["C", 0.1667, 0.5, 0.0702], ["C", 0.3333, 0.8333, 0.0702], ["C", 0.1667, 1.0, 0.0702], ["C", 0.3333, 0.3333, 0.0702], ["C", 0.5, 0.6667, 0.0702], ["C", 0.5, 0.1667, 0.0702], ["C", 0.6667, 0.5, 0.0702], ["C", 0.8333, 0.8333, 0.0702], ["C", 0.6667, 1.0, 0.0702], ["C", 0.8333, 0.3333, 0.0702], ["C", 0.0, 0.6667, 0.0702], ["C", 0.0, 0.1667, 0.0702], ["Si", 0.1667, 0.5, 0.1125], ["Si", 0.3333, 0.8333, 0.1125], ["Si", 0.1667, 1.0, 0.1125], ["Si", 0.3333, 0.3333, 0.1125], ["Si", 0.5, 0.6667, 0.1125], ["Si", 0.5, 0.1667, 0.1125], ["Si", 0.6667, 0.5, 0.1125], ["Si", 0.8333, 0.8333, 0.1125], ["Si", 0.6667, 1.0, 0.1125], ["Si", 0.8333, 0.3333, 0.1125], ["Si", 0.0, 0.6667, 0.1125], ["Si", 0.0, 0.1667, 0.1125], ["C", 0.1667, 0.6667, 0.1266], ["C", 0.3333, 0.0, 0.1266], ["C", 0.1667, 0.1667, 0.1266], ["C", 0.3333, 0.5, 0.1266], ["C", 0.5, 0.8333, 0.1266], ["C", 0.5, 0.3333, 0.1266], ["C", 0.6667, 0.6667, 0.1266], ["C", 0.8333, 0.0, 0.1266], ["C", 0.6667, 0.1667, 0.1266], ["C", 0.8333, 0.5, 0.1266], ["C", 0.0, 0.8333, 0.1266], ["C", 0.0, 0.3333, 0.1266], ["Si", 0.1667, 0.6667, 0.1687], ["Si", 0.3333, 0.0, 0.1687], ["Si", 0.1667, 0.1667, 0.1687], ["Si", 0.3333, 0.5, 0.1687], ["Si", 0.5, 0.8333, 0.1687], ["Si", 0.5, 0.3333, 0.1687], ["Si", 0.6667, 0.6667, 0.1687], ["Si", 0.8333, 0.0, 0.1687], ["Si", 0.6667, 0.1667, 0.1687], ["Si", 0.8333, 0.5, 0.1687], ["Si", 0.0, 0.8333, 0.1687], ["Si", 0.0, 0.3333, 0.1687], ["C", 1.0, 0.5, 0.1827], ["C", 0.1667, 0.8333, 0.1827], ["C", 0.0, 0.0, 0.1827], ["C", 0.1667, 0.3333, 0.1827], ["C", 0.3333, 0.6667, 0.1827], ["C", 0.3333, 0.1667, 0.1827], ["C", 0.5, 0.5, 0.1827], ["C", 0.6667, 0.8333, 0.1827], ["C", 0.5, 1.0, 0.1827], ["C", 0.6667, 0.3333, 0.1827], ["C", 0.8333, 0.6667, 0.1827], ["C", 0.8333, 0.1667, 0.1827], ["Si", 1.0, 0.5, 0.2249], ["Si", 0.1667, 0.8333, 0.2249], ["Si", 0.0, 0.0, 0.2249], ["Si", 0.1667, 0.3333, 0.2249], ["Si", 0.3333, 0.6667, 0.2249], ["Si", 0.3333, 0.1667, 0.2249], ["Si", 0.5, 0.5, 0.2249], ["Si", 0.6667, 0.8333, 0.2249], ["Si", 0.5, 1.0, 0.2249], ["Si", 0.6667, 0.3333, 0.2249], ["Si", 0.8333, 0.6667, 0.2249], ["Si", 0.8333, 0.1667, 0.2249], ["C", 0.1667, 0.6667, 0.239], ["C", 0.3333, 0.0, 0.239], ["C", 0.1667, 0.1667, 0.239], ["C", 0.3333, 0.5, 0.239], ["C", 0.5, 0.8333, 0.239], ["C", 0.5, 0.3333, 0.239], ["C", 0.6667, 0.6667, 0.239], ["C", 0.8333, 0.0, 0.239], ["C", 0.6667, 0.1667, 0.239], ["C", 0.8333, 0.5, 0.239], ["C", 0.0, 0.8333, 0.239], ["C", 0.0, 0.3333, 0.239], ["H", 0.1667, 0.6667, 0.2629], ["H", 0.3333, 0.0, 0.2629], ["H", 0.1667, 0.1667, 0.2629], ["H", 0.3333, 0.5, 0.2629], ["H", 0.5, 0.8333, 0.2629], ["H", 0.5, 0.3333, 0.2629], ["H", 0.6667, 0.6667, 0.2629], ["H", 0.8333, 0.0, 0.2629], ["H", 0.6667, 0.1667, 0.2629], ["H", 0.8333, 0.5, 0.2629], ["H", 0.0, 0.8333, 0.2629], ["H", 0.0, 0.3333, 0.2629], ["O", 0.0486, 0.4945, 0.9634], ["O", 0.5166, 0.8506, 0.6878], ["O", 0.6811, 0.8673, 0.9622], ["N", 0.0169, 0.8587, 0.9138], ["O", 0.8097, 0.9436, 0.7451], ["O", 0.1941, 0.5277, 0.9159], ["O", 0.5062, 0.0728, 0.9633], ["P", 0.8373, 0.2972, 0.8901], ["Hf", 0.2381, 0.0851, 0.8414], ["O", 0.7504, 0.7942, 0.7005], ["P", 0.3352, 0.6295, 0.7427], ["O", 0.8628, 0.014, 0.7991], ["P", 0.848, 0.8457, 0.728], ["O", 0.9837, 0.9604, 0.9641], ["O", 0.8227, 0.317, 0.8113], ["N", 0.1962, 0.6047, 0.7603], ["O", 0.5642, 0.16, 0.6979], ["N", 0.7855, 0.511, 0.6927], ["O", 0.8944, 0.1019, 0.6895], ["O", 0.8269, 0.6675, 0.6449], ["O", 0.3229, 0.6183, 0.7072], ["Hf", 0.7461, 0.4999, 0.7381], ["O", 0.4406, 0.1674, 0.8308], ["P", 0.0219, 0.1147, 0.7911], ["N", 0.3402, 0.1961, 0.9596], ["O", 0.703, 0.5777, 0.8953], ["O", 0.3481, 0.4916, 0.7501], ["O", 0.1632, 0.8833, 0.829], ["P", 0.4401, 0.4188, 0.7397], ["O", 0.6419, 0.0472, 0.7336], ["P", 0.9952, 0.265, 0.6858], ["N", 0.0566, 0.6448, 0.8012], ["O", 0.2571, 0.8058, 0.694], ["O", 0.5793, 0.9624, 0.848], ["O", 0.7232, 0.2738, 0.8671], ["O", 0.0895, 0.2979, 0.6513], ["O", 0.3183, 0.6472, 0.9633], ["P", 0.1885, 0.5081, 0.9488], ["O", 0.6596, 0.7896, 0.6475], ["Hf", 0.206, 0.0335, 0.7354], ["Hf", 0.7898, 0.7599, 0.8735], ["N", 0.8604, 0.6746, 0.9587], ["O", 0.4093, 0.0607, 0.7436], ["O", 0.6609, 0.2857, 0.7466], ["O", 0.6377, 0.755, 0.848], ["O", 0.2258, 0.1048, 0.8856], ["O", 0.8981, 0.7027, 0.8383], ["O", 0.5538, 0.4488, 0.7634], ["O", 0.092, 0.0547, 0.7694], ["O", 0.7469, 0.8679, 0.9027], ["O", 0.3842, 0.6997, 0.8559], ["P", 0.5279, 0.803, 0.8398], ["O", 0.8569, 0.4209, 0.9115], ["O", 0.7029, 0.3468, 0.6471], ["O", 0.1144, 0.3427, 0.7068], ["P", 0.9969, 0.8273, 0.9483], ["O", 0.6074, 0.0673, 0.7902], ["Hf", 0.6257, 0.1606, 0.8287], ["P", 0.1963, 0.0279, 0.6563], ["O", 0.3229, 0.6761, 0.6528], ["O", 0.0418, 0.0086, 0.6478], ["O", 0.506, 0.0225, 0.6477], ["O", 0.8127, 0.7109, 0.747], ["O", 0.0255, 0.1074, 0.9142], ["O", 0.9476, 0.551, 0.7526], ["O", 0.1389, 0.841, 0.9638], ["P", 0.0449, 0.7212, 0.8312], ["O", 0.4981, 0.4872, 0.6485], ["O", 0.151, 0.4529, 0.8285], ["O", 0.7812, 0.1544, 0.9069], ["N", 0.2019, 0.364, 0.961], ["O", 0.7811, 0.1162, 0.6429], ["P", 0.4319, 0.1237, 0.9381], ["O", 0.1239, 0.1549, 0.8189], ["O", 0.0884, 0.6563, 0.8578], ["O", 0.0386, 0.256, 0.7779], ["Hf", 0.6516, 0.9301, 0.773], ["O", 0.336, 0.9961, 0.9206], ["P", 0.8349, 0.4264, 0.6711], ["Hf", 0.0153, 0.4156, 0.7966], ["O", 0.1447, 0.8265, 0.7546], ["O", 0.3555, 0.373, 0.9145], ["Hf", 0.178, 0.5394, 0.8672], ["O", 0.0046, 0.9191, 0.7173], ["Hf", 0.6682, 0.6242, 0.6739], ["P", 0.0675, 0.0116, 0.8965], ["O", 0.6884, 0.3688, 0.9675], ["O", 0.1741, 0.8746, 0.6468], ["Hf", 0.8187, 0.022, 0.9318], ["O", 0.9861, 0.3483, 0.8765], ["O", 0.9886, 0.9584, 0.8661], ["O", 0.5438, 0.2565, 0.9208], ["O", 0.9713, 0.5179, 0.6487], ["Hf", 0.7146, 0.4658, 0.9282], ["P", 0.5647, 0.1385, 0.7319], ["P", 0.3446, 0.3486, 0.9466], ["O", 0.5344, 0.4935, 0.7118], ["Hf", 0.6728, 0.0608, 0.6811], ["O", 0.3281, 0.2613, 0.735], ["P", 0.0949, 0.6763, 0.7659], ["P", 0.3543, 0.7521, 0.6855], ["N", 0.8679, 0.3109, 0.6853], ["O", 0.517, 0.7872, 0.8058], ["O", 0.2398, 0.0694, 0.6878], ["O", 0.4842, 0.4786, 0.9633], ["O", 0.857, 0.1715, 0.965], ["O", 0.4773, 0.765, 0.7491]]}, "structure_after_r2scan": {"lattice_angstrom": [[9.228, 5.328, 0.0], [-9.228, 5.328, 0.0], [0.0, 0.0, 44.772]], "sites_fractional": [["Si", 0.9923, 0.5034, 0.6114], ["Si", 0.1654, 0.8357, 0.6105], ["Si", 0.0006, 0.9991, 0.6117], ["Si", 0.1489, 0.3267, 0.6155], ["Si", 0.3305, 0.6669, 0.6153], ["Si", 0.3248, 0.158, 0.6122], ["Si", 0.4952, 0.4982, 0.6131], ["Si", 0.6639, 0.8288, 0.6132], ["Si", 0.5006, 0.9984, 0.6119], ["Si", 0.67, 0.3333, 0.611], ["Si", 0.8285, 0.6673, 0.6099], ["Si", 0.8237, 0.1621, 0.6097], ["C", 0.1647, 0.6668, 0.5997], ["C", 0.333, 0.9983, 0.5969], ["C", 0.1629, 0.1693, 0.5984], ["C", 0.3235, 0.4953, 0.6015], ["C", 0.4961, 0.8286, 0.5987], ["C", 0.4966, 0.3293, 0.6005], ["C", 0.6598, 0.6629, 0.5969], ["C", 0.8323, 0.9961, 0.5983], ["C", 0.6614, 0.166, 0.5961], ["C", 0.8294, 0.5011, 0.5962], ["C", 0.9978, 0.8328, 0.5969], ["C", 0.9924, 0.3342, 0.5986], ["Si", 0.167, 0.6671, 0.5564], ["Si", 0.3341, 0.0003, 0.5555], ["Si", 0.1664, 0.1681, 0.5562], ["Si", 0.3312, 0.4993, 0.5574], ["Si", 0.499, 0.8317, 0.5565], ["Si", 0.4991, 0.332, 0.5566], ["Si", 0.6651, 0.6663, 0.5557], ["Si", 0.8334, 0.9991, 0.5559], ["Si", 0.6656, 0.1667, 0.5551], ["Si", 0.8327, 0.5, 0.5551], ["Si", 0.9997, 0.8336, 0.5554], ["Si", 0.9993, 0.334, 0.5561], ["C", 0.1667, 0.5, 0.5419], ["C", 0.3333, 0.8333, 0.5419], ["C", 0.1667, 1.0, 0.5419], ["C", 0.3333, 0.3333, 0.5419], ["C", 0.5, 0.6667, 0.5419], ["C", 0.5, 0.1667, 0.5419], ["C", 0.6667, 0.5, 0.5419], ["C", 0.8333, 0.8333, 0.5419], ["C", 0.6667, 1.0, 0.5419], ["C", 0.8333, 0.3333, 0.5419], ["C", 0.0, 0.6667, 0.5419], ["C", 0.0, 0.1667, 0.5419], ["Si", 0.1667, 0.5, 0.4996], ["Si", 0.3333, 0.8333, 0.4996], ["Si", 0.1667, 1.0, 0.4996], ["Si", 0.3333, 0.3333, 0.4996], ["Si", 0.5, 0.6667, 0.4996], ["Si", 0.5, 0.1667, 0.4996], ["Si", 0.6667, 0.5, 0.4996], ["Si", 0.8333, 0.8333, 0.4996], ["Si", 0.6667, 1.0, 0.4996], ["Si", 0.8333, 0.3333, 0.4996], ["Si", 0.0, 0.6667, 0.4996], ["Si", 0.0, 0.1667, 0.4996], ["C", 0.1667, 0.6667, 0.4855], ["C", 0.3333, 0.0, 0.4855], ["C", 0.1667, 0.1667, 0.4855], ["C", 0.3333, 0.5, 0.4855], ["C", 0.5, 0.8333, 0.4855], ["C", 0.5, 0.3333, 0.4855], ["C", 0.6667, 0.6667, 0.4855], ["C", 0.8333, 0.0, 0.4855], ["C", 0.6667, 0.1667, 0.4855], ["C", 0.8333, 0.5, 0.4855], ["C", 0.0, 0.8333, 0.4855], ["C", 0.0, 0.3333, 0.4855], ["Si", 0.1667, 0.6667, 0.4434], ["Si", 0.3333, 0.0, 0.4434], ["Si", 0.1667, 0.1667, 0.4434], ["Si", 0.3333, 0.5, 0.4434], ["Si", 0.5, 0.8333, 0.4434], ["Si", 0.5, 0.3333, 0.4434], ["Si", 0.6667, 0.6667, 0.4434], ["Si", 0.8333, 0.0, 0.4434], ["Si", 0.6667, 0.1667, 0.4434], ["Si", 0.8333, 0.5, 0.4434], ["Si", 0.0, 0.8333, 0.4434], ["Si", 0.0, 0.3333, 0.4434], ["C", 1.0, 0.5, 0.4294], ["C", 0.1667, 0.8333, 0.4294], ["C", 0.0, 0.0, 0.4294], ["C", 0.1667, 0.3333, 0.4294], ["C", 0.3333, 0.6667, 0.4294], ["C", 0.3333, 0.1667, 0.4294], ["C", 0.5, 0.5, 0.4294], ["C", 0.6667, 0.8333, 0.4294], ["C", 0.5, 1.0, 0.4294], ["C", 0.6667, 0.3333, 0.4294], ["C", 0.8333, 0.6667, 0.4294], ["C", 0.8333, 0.1667, 0.4294], ["Si", 1.0, 0.5, 0.3871], ["Si", 0.1667, 0.8333, 0.3871], ["Si", 0.0, 0.0, 0.3871], ["Si", 0.1667, 0.3333, 0.3871], ["Si", 0.3333, 0.6667, 0.3871], ["Si", 0.3333, 0.1667, 0.3871], ["Si", 0.5, 0.5, 0.3871], ["Si", 0.6667, 0.8333, 0.3871], ["Si", 0.5, 1.0, 0.3871], ["Si", 0.6667, 0.3333, 0.3871], ["Si", 0.8333, 0.6667, 0.3871], ["Si", 0.8333, 0.1667, 0.3871], ["C", 0.1667, 0.6667, 0.373], ["C", 0.3333, 0.0, 0.373], ["C", 0.1667, 0.1667, 0.373], ["C", 0.3333, 0.5, 0.373], ["C", 0.5, 0.8333, 0.373], ["C", 0.5, 0.3333, 0.373], ["C", 0.6667, 0.6667, 0.373], ["C", 0.8333, 0.0, 0.373], ["C", 0.6667, 0.1667, 0.373], ["C", 0.8333, 0.5, 0.373], ["C", 0.0, 0.8333, 0.373], ["C", 0.0, 0.3333, 0.373], ["H", 0.1667, 0.6667, 0.3491], ["H", 0.3333, 0.0, 0.3491], ["H", 0.1667, 0.1667, 0.3491], ["H", 0.3333, 0.5, 0.3491], ["H", 0.5, 0.8333, 0.3491], ["H", 0.5, 0.3333, 0.3491], ["H", 0.6667, 0.6667, 0.3491], ["H", 0.8333, 0.0, 0.3491], ["H", 0.6667, 0.1667, 0.3491], ["H", 0.8333, 0.5, 0.3491], ["H", 0.0, 0.8333, 0.3491], ["H", 0.0, 0.3333, 0.3491], ["Si", 0.0089, 0.4992, 0.0006], ["Si", 0.1648, 0.835, 0.0014], ["Si", 0.9972, 0.9934, 0.0013], ["Si", 0.171, 0.3357, 0.0009], ["Si", 0.3373, 0.6692, 0.001], ["Si", 0.3369, 0.1713, 0.9994], ["Si", 0.5021, 0.4987, 0.001], ["Si", 0.6712, 0.8399, 0.9977], ["Si", 0.5041, 0.0145, 0.9988], ["Si", 0.674, 0.3386, 0.0021], ["Si", 0.8384, 0.664, 0.998], ["Si", 0.8397, 0.1669, 1.0], ["C", 0.1706, 0.6701, 0.0139], ["C", 0.3332, 0.0026, 0.0133], ["C", 0.1671, 0.166, 0.0127], ["C", 0.3374, 0.5027, 0.0151], ["C", 0.5023, 0.8401, 0.0116], ["C", 0.5022, 0.3337, 0.0152], ["C", 0.6699, 0.6678, 0.0116], ["C", 0.8358, 0.9994, 0.0149], ["C", 0.6727, 0.1696, 0.0143], ["C", 0.8436, 0.5036, 0.0144], ["C", 0.9993, 0.831, 0.0155], ["C", 0.0051, 0.3342, 0.0147], ["Si", 0.1669, 0.6672, 0.0563], ["Si", 0.3334, 0.0008, 0.056], ["Si", 0.1665, 0.1665, 0.0559], ["Si", 0.3341, 0.5005, 0.0567], ["Si", 0.5006, 0.8351, 0.0553], ["Si", 0.4999, 0.333, 0.0566], ["Si", 0.6677, 0.6671, 0.0552], ["Si", 0.8335, 0.9995, 0.0563], ["Si", 0.6678, 0.1667, 0.0561], ["Si", 0.836, 0.5013, 0.0563], ["Si", 0.9989, 0.8322, 0.0567], ["Si", 0.0006, 0.3332, 0.0565], ["C", 0.1667, 0.5, 0.0702], ["C", 0.3333, 0.8333, 0.0702], ["C", 0.1667, 1.0, 0.0702], ["C", 0.3333, 0.3333, 0.0702], ["C", 0.5, 0.6667, 0.0702], ["C", 0.5, 0.1667, 0.0702], ["C", 0.6667, 0.5, 0.0702], ["C", 0.8333, 0.8333, 0.0702], ["C", 0.6667, 1.0, 0.0702], ["C", 0.8333, 0.3333, 0.0702], ["C", 0.0, 0.6667, 0.0702], ["C", 0.0, 0.1667, 0.0702], ["Si", 0.1667, 0.5, 0.1125], ["Si", 0.3333, 0.8333, 0.1125], ["Si", 0.1667, 1.0, 0.1125], ["Si", 0.3333, 0.3333, 0.1125], ["Si", 0.5, 0.6667, 0.1125], ["Si", 0.5, 0.1667, 0.1125], ["Si", 0.6667, 0.5, 0.1125], ["Si", 0.8333, 0.8333, 0.1125], ["Si", 0.6667, 1.0, 0.1125], ["Si", 0.8333, 0.3333, 0.1125], ["Si", 0.0, 0.6667, 0.1125], ["Si", 0.0, 0.1667, 0.1125], ["C", 0.1667, 0.6667, 0.1266], ["C", 0.3333, 0.0, 0.1266], ["C", 0.1667, 0.1667, 0.1266], ["C", 0.3333, 0.5, 0.1266], ["C", 0.5, 0.8333, 0.1266], ["C", 0.5, 0.3333, 0.1266], ["C", 0.6667, 0.6667, 0.1266], ["C", 0.8333, 0.0, 0.1266], ["C", 0.6667, 0.1667, 0.1266], ["C", 0.8333, 0.5, 0.1266], ["C", 0.0, 0.8333, 0.1266], ["C", 0.0, 0.3333, 0.1266], ["Si", 0.1667, 0.6667, 0.1687], ["Si", 0.3333, 0.0, 0.1687], ["Si", 0.1667, 0.1667, 0.1687], ["Si", 0.3333, 0.5, 0.1687], ["Si", 0.5, 0.8333, 0.1687], ["Si", 0.5, 0.3333, 0.1687], ["Si", 0.6667, 0.6667, 0.1687], ["Si", 0.8333, 0.0, 0.1687], ["Si", 0.6667, 0.1667, 0.1687], ["Si", 0.8333, 0.5, 0.1687], ["Si", 0.0, 0.8333, 0.1687], ["Si", 0.0, 0.3333, 0.1687], ["C", 1.0, 0.5, 0.1827], ["C", 0.1667, 0.8333, 0.1827], ["C", 0.0, 0.0, 0.1827], ["C", 0.1667, 0.3333, 0.1827], ["C", 0.3333, 0.6667, 0.1827], ["C", 0.3333, 0.1667, 0.1827], ["C", 0.5, 0.5, 0.1827], ["C", 0.6667, 0.8333, 0.1827], ["C", 0.5, 1.0, 0.1827], ["C", 0.6667, 0.3333, 0.1827], ["C", 0.8333, 0.6667, 0.1827], ["C", 0.8333, 0.1667, 0.1827], ["Si", 1.0, 0.5, 0.2249], ["Si", 0.1667, 0.8333, 0.2249], ["Si", 0.0, 0.0, 0.2249], ["Si", 0.1667, 0.3333, 0.2249], ["Si", 0.3333, 0.6667, 0.2249], ["Si", 0.3333, 0.1667, 0.2249], ["Si", 0.5, 0.5, 0.2249], ["Si", 0.6667, 0.8333, 0.2249], ["Si", 0.5, 1.0, 0.2249], ["Si", 0.6667, 0.3333, 0.2249], ["Si", 0.8333, 0.6667, 0.2249], ["Si", 0.8333, 0.1667, 0.2249], ["C", 0.1667, 0.6667, 0.239], ["C", 0.3333, 0.0, 0.239], ["C", 0.1667, 0.1667, 0.239], ["C", 0.3333, 0.5, 0.239], ["C", 0.5, 0.8333, 0.239], ["C", 0.5, 0.3333, 0.239], ["C", 0.6667, 0.6667, 0.239], ["C", 0.8333, 0.0, 0.239], ["C", 0.6667, 0.1667, 0.239], ["C", 0.8333, 0.5, 0.239], ["C", 0.0, 0.8333, 0.239], ["C", 0.0, 0.3333, 0.239], ["H", 0.1667, 0.6667, 0.2629], ["H", 0.3333, 0.0, 0.2629], ["H", 0.1667, 0.1667, 0.2629], ["H", 0.3333, 0.5, 0.2629], ["H", 0.5, 0.8333, 0.2629], ["H", 0.5, 0.3333, 0.2629], ["H", 0.6667, 0.6667, 0.2629], ["H", 0.8333, 0.0, 0.2629], ["H", 0.6667, 0.1667, 0.2629], ["H", 0.8333, 0.5, 0.2629], ["H", 0.0, 0.8333, 0.2629], ["H", 0.0, 0.3333, 0.2629], ["O", 0.0504, 0.493, 0.9636], ["O", 0.4997, 0.8243, 0.6901], ["O", 0.682, 0.8637, 0.9625], ["N", 0.0256, 0.8528, 0.9143], ["O", 0.8297, 0.9434, 0.7452], ["O", 0.1985, 0.5274, 0.9162], ["O", 0.5074, 0.0724, 0.9641], ["P", 0.8469, 0.2852, 0.89], ["Hf", 0.2495, 0.0705, 0.8412], ["O", 0.7538, 0.7987, 0.7003], ["P", 0.3389, 0.6126, 0.7428], ["O", 0.8747, 0.9956, 0.7995], ["P", 0.8552, 0.8385, 0.7276], ["O", 0.9825, 0.955, 0.964], ["O", 0.8394, 0.3068, 0.8116], ["N", 0.1998, 0.5859, 0.7613], ["O", 0.5818, 0.1404, 0.6949], ["N", 0.7931, 0.5079, 0.6929], ["O", 0.9039, 0.0981, 0.6876], ["O", 0.8238, 0.6704, 0.6455], ["O", 0.3142, 0.5955, 0.7077], ["Hf", 0.7514, 0.4877, 0.7383], ["O", 0.4519, 0.1521, 0.8306], ["P", 0.0327, 0.0968, 0.7907], ["N", 0.3429, 0.1942, 0.9597], ["O", 0.7153, 0.5702, 0.8951], ["O", 0.3549, 0.4768, 0.7504], ["O", 0.1729, 0.8674, 0.8297], ["P", 0.4445, 0.4024, 0.7394], ["O", 0.6501, 0.0279, 0.7321], ["P", 0.0033, 0.2601, 0.6829], ["N", 0.0623, 0.6287, 0.8014], ["O", 0.2392, 0.7776, 0.6947], ["O", 0.5892, 0.9548, 0.8479], ["O", 0.7333, 0.2648, 0.867], ["O", 0.1003, 0.3003, 0.6518], ["O", 0.3187, 0.6453, 0.9638], ["P", 0.1903, 0.5065, 0.949], ["O", 0.6689, 0.8221, 0.6491], ["Hf", 0.214, 0.0157, 0.7344], ["Hf", 0.7989, 0.7516, 0.8733], ["N", 0.8646, 0.6702, 0.9591], ["O", 0.4234, 0.0512, 0.7408], ["O", 0.6759, 0.2726, 0.7431], ["O", 0.6425, 0.7447, 0.8492], ["O", 0.2355, 0.0956, 0.8852], ["O", 0.9053, 0.6901, 0.8382], ["O", 0.5579, 0.4289, 0.763], ["O", 0.1032, 0.0377, 0.7687], ["O", 0.7592, 0.856, 0.9039], ["O", 0.3909, 0.6949, 0.8557], ["P", 0.5361, 0.795, 0.8398], ["O", 0.8641, 0.405, 0.9123], ["O", 0.7059, 0.3465, 0.6476], ["O", 0.1071, 0.3339, 0.7076], ["P", 0.0007, 0.8224, 0.9486], ["O", 0.6266, 0.0592, 0.7896], ["Hf", 0.6396, 0.1517, 0.8283], ["P", 0.2009, 0.028, 0.6558], ["O", 0.3157, 0.661, 0.6527], ["O", 0.0453, 0.0077, 0.6482], ["O", 0.5134, 0.9982, 0.6472], ["O", 0.806, 0.6981, 0.7455], ["O", 0.0358, 0.1008, 0.9138], ["O", 0.9542, 0.5488, 0.7518], ["O", 0.1417, 0.8399, 0.9647], ["P", 0.0515, 0.7066, 0.8315], ["O", 0.5041, 0.5037, 0.649], ["O", 0.1652, 0.4378, 0.8296], ["O", 0.7891, 0.1414, 0.9063], ["N", 0.2031, 0.3623, 0.9611], ["O", 0.7993, 0.1413, 0.6446], ["P", 0.4339, 0.1205, 0.9384], ["O", 0.1367, 0.1387, 0.8182], ["O", 0.092, 0.6387, 0.858], ["O", 0.0487, 0.2385, 0.778], ["Hf", 0.6624, 0.9176, 0.7726], ["O", 0.3393, 0.9892, 0.9216], ["P", 0.8404, 0.4286, 0.6695], ["Hf", 0.0333, 0.4013, 0.7971], ["O", 0.1616, 0.8168, 0.7559], ["O", 0.3588, 0.3708, 0.9145], ["Hf", 0.1887, 0.5293, 0.8677], ["O", 0.0101, 0.8997, 0.7166], ["Hf", 0.6714, 0.6236, 0.675], ["P", 0.0767, 0.0042, 0.8961], ["O", 0.6877, 0.3689, 0.9676], ["O", 0.1773, 0.8741, 0.6468], ["Hf", 0.8282, 0.013, 0.9322], ["O", 0.9969, 0.3378, 0.8769], ["O", 0.9975, 0.9493, 0.8659], ["O", 0.5473, 0.251, 0.9208], ["O", 0.9746, 0.5221, 0.648], ["Hf", 0.7245, 0.4568, 0.9274], ["P", 0.5788, 0.1233, 0.7291], ["P", 0.3455, 0.346, 0.9466], ["O", 0.5395, 0.4822, 0.7118], ["Hf", 0.667, 0.0167, 0.6784], ["O", 0.3312, 0.2466, 0.7345], ["P", 0.102, 0.6632, 0.7661], ["P", 0.3386, 0.7274, 0.6856], ["N", 0.8849, 0.3177, 0.6847], ["O", 0.5293, 0.7782, 0.8058], ["O", 0.2457, 0.0653, 0.6876], ["O", 0.4817, 0.4753, 0.9638], ["O", 0.8605, 0.1654, 0.9649], ["O", 0.4801, 0.748, 0.7492]]}, "definitions": "The barrier for holes is the channel's valence edge less the insulator's, and that for electrons is the insulator's conduction edge less the channel's. By our own rule, the glass's valence edge passes over one filled level for every 20 anions, which in oxides usually puts it 0.2 to 0.7 eV under the highest, and with nitrogen can put it further. Its conduction edge passes over up to as many empty levels that are spread over fewer than ten atoms.", "run_times": ["r²SCAN and HSE06 on the channel's crystal (8 atoms): 8 s on 16 vCPUs (Intel Xeon).", "melt, quench and vibrations of the glass with PET-MAD, 6 runs (112 atoms): 1,265 to 1,587 s each on 4 vCPUs (AMD EPYC, Intel Xeon).", "r²SCAN relaxation of the glass in the DFT code, 5 runs (112 atoms): 428 to 1,208 s each on 16 vCPUs (Intel Xeon).", "levels of the glass in the DFT code, once with HSE06 and twice with dielectric-dependent PBE0, 5 runs (112 atoms): 635 to 1,369 s each on 16 vCPUs (Intel Xeon).", "r²SCAN relaxation of the glass in the DFT code, with no result: 1,023 s on 16 vCPUs (Intel Xeon).", "melt and quench of the insulator on the channel with PET-MAD, 10 runs (275 atoms): 867 to 1,496 s each on 16 vCPUs (AMD EPYC, Intel Xeon).", "r²SCAN relaxation of the stack in the DFT code, 10 runs (371 atoms): 258 to 709 s each on 16 vCPUs (Intel Xeon)."]}